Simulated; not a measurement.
{"formula": "NaTl2UCl6", "space_group": "C2/m", "property": "orbital make-up of the electronic states", "method": {"name": "r²SCAN+U (U = 1 eV on uranium), with Löwdin's projections of the states", "program": "dft", "known_error": "We haven't tested it with a U on an f shell, and without a U another choice of orbitals often changes a share by 10 to 60% of itself, and typically moves a centre by 0.1 eV, or by 0.3 for an early metal's d and 0.7 for a metal's p."}, "notes": ["The DFT code projects the states on free atoms' orbitals, made orthogonal by Löwdin's method, and our own script averages over energy, so counts and shares are approximate.", "A shell's centre is the mean energy of the middle 80% of its filled states, over all its element's atoms, and its marks are the means around their 10% and 90% points. Its count includes its share of the bonds, so a formally empty shell has one too.", "Energies are from the valence-band top, and states are counted down to −12 eV, or −17 for Tl 6s, Tl 6p, U 6d and Cl 3p. A shell may have gaps between its marks, so its centre is a mean and needn't be a level. Weight in a distant band can pull a mark far out, and the centre too.", "The U lowers the filled states of the shell that it acts on and raises the empty ones, so these figures depend on its size.", "In reality the 5f states of U are much changed by spin–orbit coupling and by correlation, which are left out, so their figures are only a rough guide.", "The shares of the highest filled and the lowest empty state are means over any states that are degenerate with them. Those within 0.3 eV can differ, since a flatter band nearby can outweigh that state.", "The rest of the states lies in shells that aren't named, such as most elements' outer s, or in no orbital, as between the atoms. Most metals' empty p shells aren't projected on, so their neighbours' counts and shares take in part of that weight.", "The d shell of U is wide enough to take in part of the neighbours' states, so its weight in the filled states can be too high.", "These states are calculated without spin–orbit coupling, which would split Tl 6p.", "The remaining notes are on the crystal's structure and ground state.", "The ground state's moments on uranium are the spins alone, without the orbital moments that spin–orbit coupling brings. The real moments on uranium, and their order, may be quite different, or they may vanish.", "In our tests on UO₂, CeO₂ and CeF₃, the gap in r²SCAN+U was about 1 to 3 eV too narrow (against the measured gaps in Chen and Kaltsoyannis, J. Phys. Chem. C 126, 11426, 2022; Lukens et al., Chemical Science, 2023; and Itoh et al., Journal of Luminescence, 2009).", "With spin–orbit coupling a gap in r²SCAN+U is usually too narrow, so it needn't be nearer the real one than the gap without.", "r²SCAN+U can choose the wrong magnetic order, or give one to a crystal that really has none."], "caution": "The crystal's structure or ground state is in some doubt; see the notes after the results.", "structure": {"cell": {"a": 13.043, "b": 7.536, "c": 7.696, "beta": 125.76}, "sites": [["Na", "2a", 0, 0, 0], ["Tl", "4i", 0.2543, 0, 0.7796], ["U", "2d", 0, 0.5, 0.5], ["Cl", "4i", 0.2509, 0, 0.3558], ["Cl", "8j", 0.0606, 0.2483, 0.808]], "relaxed_in": "r²SCAN+U (U = 1 eV on uranium)", "starting_structure": "a calculated one from the Alexandria database"}, "values": {"filled_shells": {"Tl 6s": {"electrons_per_atom": 2.0, "centre_eV": -5.52, "lower_mark_eV": -6.5, "upper_mark_eV": -3.0}, "Tl 6p": {"electrons_per_atom": 0.6, "centre_eV": null, "lower_mark_eV": null, "upper_mark_eV": -3.8}, "U 6d": {"electrons_per_atom": 1.7, "centre_eV": null, "lower_mark_eV": null, "upper_mark_eV": -3.9}, "U 5f": {"electrons_per_atom": 3.2, "centre_eV": -0.1, "lower_mark_eV": -2.3, "upper_mark_eV": 0.0}, "Cl 3p": {"electrons_per_atom": 5.5, "centre_eV": -4.13, "lower_mark_eV": -5.2, "upper_mark_eV": -3.3}}, "shares_within_0.3_eV_of_the_valence_band_top_percent": {"U 5f": 96, "Cl 3p": 4}, "shares_within_0.3_eV_of_the_conduction_band_bottom_percent": {"Tl 6p": 82, "U 6d": 4, "Cl 3p": 3, "U 5f": 1, "the rest": 9}, "shares_of_the_highest_filled_state_percent": {"U 5f": 95, "Cl 3p": 5}, "shares_of_the_lowest_empty_state_percent": {"Tl 6p": 84, "U 6d": 5, "Cl 3p": 2, "the rest": 9}, "other_spins_edge_below_the_valence_band_top_eV": 2.88, "other_spins_edge_above_the_conduction_band_bottom_eV": 0.03, "top_and_bottom_have_opposite_spins": false}, "ground_state": {"method": "r²SCAN+U", "program": "dft", "energy_above_hull_meV_per_atom": 38, "magnetic_order": "ferromagnetic", "kind_of_order_is_decided_in_this_method": false}, "notes_on_the_results": {"notes": ["Part of Tl 6p lies far down, among the s bands, which pull its lower mark down to −16.2 eV, and can pull its centre too, which comes out at −6.02 eV, so neither is given as a value.", "Part of U 6d lies far down, among the s bands, which pull its lower mark down to −16.4 eV, and can pull its centre too, which comes out at −6.85 eV, so neither is given as a value.", "The remaining notes are on the crystal's structure and ground state.", "The magnetic order is undecided, since the lowest states are too close to rank with confidence. The spins lie 7.5 Å or more apart and hardly couple, so they would be paramagnetic at all but the lowest temperatures.", "The electrons with a U may settle in several states, and this is the lowest that a search found in this cell."]}, "run_times": {"this_property": ["r²SCAN+U single point with density of states (10 atoms, 5×5×5 k-mesh, 11×11×11 k-mesh for the density of states, spin-polarised): 1.8 min on 16 vCPUs (Intel Xeon)."]}}